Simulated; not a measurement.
{"formula": "BiTaW2O10", "space_group": "Amm2", "property": "effective masses", "method": {"name": "r²SCAN without spin–orbit coupling or phonons, as the bare bands' conductivity masses, averaged over each edge's carriers at 300 K", "program": "The DFT code and BoltzTraP2 26.3.1", "known_error": "In our tests against HSE06 with spin–orbit coupling, r²SCAN's mean masses were 8% off for the electrons of 12 semiconductors and 13% off for the holes of nine, which were mostly too light."}, "notes": ["A carrier's mass is the harmonic mean over directions.", "The distance to the next band is the least at one k-point, among the states within 0.1 eV of the edge.", "Spin–orbit coupling on its heavy atoms can change the masses markedly.", "Coordinates of k are in the reciprocal axes of the conventional cell.", "The remaining notes are on the crystal's structure and ground state.", "The gap in r²SCAN is typically 20 to 30% too narrow, by our tests."], "values": {"electron_mass_mₑ": 0.54, "electron_masses_by_direction_mₑ": {"along a": 0.3, "along b": 0.64, "along c": 1.5}, "electron_density_of_states_mass_mₑ": 0.62, "effective_density_of_conduction_states_at_300_K_per_cm3": 1.2e+19, "conduction_bottom_at": "Γ", "distance_to_the_next_conduction_band_eV": 0.24, "hole_mass_mₑ": 2.3, "hole_masses_by_direction_mₑ": {"along a": 1.2, "along b": 3.8, "along c": 4.1}, "hole_density_of_states_mass_mₑ": 3.6, "effective_density_of_valence_states_at_300_K_per_cm3": 1.7e+20, "valence_top_at": "near k = (0.25, 1, 0)", "distance_to_the_next_valence_band_eV": 0.98}, "structure": {"cell": {"a": 3.77, "b": 12.885, "c": 7.786}, "sites": [["Bi", "2a", 0, 0, 0], ["Ta", "2a", 0, 0, 0.4768], ["W", "4d", 0, 0.2454, 0.7435], ["O", "2b", 0.5, 0, 0.4343], ["O", "2b", 0.5, 0, 0.8745], ["O", "4d", 0, 0.1128, 0.2775], ["O", "4d", 0, 0.1126, 0.636], ["O", "4d", 0, 0.2017, 0.9607], ["O", "4e", 0.5, 0.2521, 0.2127]], "relaxed_in": "r²SCAN", "starting_structure": "a calculated one from the Alexandria database"}, "ground_state": {"method": "r²SCAN", "program": "dft", "energy_above_hull_meV_per_atom": 101, "magnetic_order": "none"}, "run_times": {"this_property": ["r²SCAN single point with band energies (14 atoms, 54 k-points, bands at 60 k-points): 24 s on 4 vCPUs (AMD EPYC).", "r²SCAN single point with band energies, 5 runs (14 atoms, 54 k-points): from 9 s (bands at 172 k-points) to 18 s (bands at 320 k-points) on 16 vCPUs (AMD EPYC), summing to 69 s.", "BoltzTraP2, band interpolation and Boltzmann transport (14 atoms, 4 bands, 726 irreducible k-points): 25 s on 4 vCPUs (Intel Xeon).", "Together these used 22 vCPU-minutes."]}}